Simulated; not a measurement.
{"formula": "NaTl2SbCl6", "space_group": "P2_1/c", "property": "Bader charges", "method": {"name": "r²SCAN+rVV10, with Bader's analysis of the density", "program": "our DFT code", "known_error": "In our tests on over 100 crystals, our DFT code's and VASP's mean charges of an element differed by 0.01 e in the median, and by about 0.3 e at most, in perchlorates, where our DFT code's match a calculation with all the electrons."}, "notes": ["A Bader charge is not an oxidation state: in a salt it's usually smaller, and in an alloy it also counts how the atoms share the space.", "Our own script averages the atoms' charges, and gives any maximum of the density on a bond between two like atoms of a non-metal or metalloid to those atoms.", "The values leave out spin–orbit coupling.", "The remaining notes are on the crystal's structure and ground state.", "Without spin–orbit coupling, the gap in r²SCAN+rVV10 of a halide of Tl or Pb is typically about 10% too narrow.", "With spin–orbit coupling a gap in r²SCAN+rVV10 is usually too narrow, so it needn't be nearer the real one than the gap without."], "structure": {"cell": {"a": 7.057, "b": 7.611, "c": 12.543, "beta": 123.6}, "sites": [["Na", "2a", 0, 0, 0], ["Tl", "4e", 0.2225, 0.078, 0.7505], ["Sb", "2d", 0.5, 0, 0.5], ["Cl", "4e", 0.1466, 0.1867, 0.4579], ["Cl", "4e", 0.2768, 0.7001, 0.4583], ["Cl", "4e", 0.3425, 0.0143, 0.2531]], "relaxed_in": "r²SCAN+rVV10", "starting_structure": "a calculated one from the Open Quantum Materials Database"}, "values": {"mean_charges_e": {"Na": 0.88, "Tl": 0.77, "Sb": 1.71, "Cl": -0.69}, "mean_basin_volumes_Å3": {"Na": 8.9, "Tl": 31.2, "Sb": 18.1, "Cl": 31.9}}, "ground_state": {"method": "r²SCAN+rVV10", "program": "our DFT code", "energy_above_hull_meV_per_atom": 18, "magnetic_order": "none"}, "run_times": {"this_property": ["Our DFT code, r²SCAN+rVV10 single point with Bader charges (20 atoms, 72 k-points): 19 s on 16 vCPUs (Intel Xeon)."]}}